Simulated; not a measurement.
{"material": "Pm-3m LiTl(110) on P4/mmm PdHg(101)", "family": "joints between two conductors", "design": {"substrate": "PdHg", "film": "LiTl", "fit": 1}, "method": "One abrupt interface between two stoichiometric slabs in vacuum, at 0 K, with the film strained to the substrate. Each crystal was relaxed beforehand in r²SCAN+rVV10 in VASP. The learned potential PET-MAD ranked its faces and endings, and with D3 chose the arrangement, and but for a ferromagnet set the film's thinning and inner displacements and each slab's far face, which DFT holds as they are. r²SCAN+rVV10 in our DFT code (PAW, 480 eV, dipole correction) relaxed up to 6 Å on each side of the interface, and the same atoms of each slab alone, for up to three pairs of endings. The values are those of the pair with the highest work of separation less what its two cuts cost in the potential.", "check_against_measurements": {"summary": "The works were compared with published values for 30 pairs. The 6 pairs of solid elements, whose values rest on estimated surface energies, were 0.27 J/m² off (root mean square), but the 24 of a metal on a carbide, nitride or boride, mostly measured as liquid drops and then raised by 28% (the median by which the solid metals' calculated surface energies exceed their liquids' measured surface tensions), were 1.3 J/m² too high on average, and their differences hardly beat predicting none (1.15 against 1.26 J/m²). The work functions of 41 faces, nearly all of elements, were 0.31 eV off, and 0.11 eV too low on average. Works between other compounds, and the distance, are unchecked. About a fifth of the library was added after this comparison: most of its magnets, ordered alloys and semimetals, every crystal of over 24 atoms, and those with Pr, Nd or a noble gas.", "properties": {"work of separation": {"bar": "missed, with an error in a change of 1.18 J/m², against a bar of 0.45 and 1.44 for predicting no change", "least_change_taken_as_resolved": "1.45 J/m²"}, "contact potential": {"bar": "missed, with an error in a change of 0.41 eV, against a bar of 0.30 and 0.82 for predicting no change", "least_change_taken_as_resolved": "0.45 eV"}}}, "warnings": ["Nothing tests whether the two crystals would react, or whether this interface could be grown. Other faces, endings or oxygen contents can give very different values."], "substrate": {"formula": "PdHg", "space_group": "P4/mmm", "lattice_lengths_A": [3.03, 3.03, 3.791], "face": "(101)", "cells_in_the_ending": 1, "outer_planes_before_relaxing": "PdHg, PdHg at 2.4 Å", "bare_work_function_eV": 4.72}, "film": {"formula": "LiTl", "space_group": "Pm-3m", "lattice_lengths_A": [3.43, 3.43, 3.43], "face": "(110)", "cells_in_the_ending": 1, "outer_planes_before_relaxing": "LiTl, LiTl at 2.4 Å", "bare_work_function_eV": 3.63}, "fit": "7 cells of LiTl(110) on 8 of PdHg(101), with [2-21] along [1-3-1], in 117.6 Å² and 150 atoms; the film is strained by +2.2% and −1.2% in the plane and −0.5% along its normal", "values": {"work_of_separation_J_per_m2": 1.61, "shortest_distance_across_A": 2.55, "contact_potential_eV": -1.09}, "standard_errors": {}, "definitions": {"work_of_separation_J_per_m2": "The energy to part the interface into two relaxed slabs, with the film still strained.", "shortest_distance_across_A": "The shortest distance between an atom of the substrate and one of the film.", "contact_potential_eV": "The film's work function less the substrate's, on the bare faces that join."}, "search": ["the learned potential PET-MAD, with D3's dispersion, relaxed 32 placings, and has a work of separation of 1.64 J/m² for this one", "PdHg ends, before relaxing and in one cell of its face, in PdHg, PdHg at 2.4 Å", "LiTl ends, before relaxing and in one cell of its face, in LiTl, LiTl at 2.4 Å"], "other_endings": [], "bonding": "shortest distance across 2.55 Å (Li–Pd, the film's atom first); contacts within 1.17 times their covalent radii and 0.7 Å of both atoms' shortest: Li–Pd 8.5 per nm² at 2.55–3.04 Å, Li–Hg 6.8 per nm² at 2.61–2.99 Å, Tl–Pd 8.5 per nm² at 2.72–3.12 Å, Tl–Hg 6.8 per nm² at 2.87–3.23 Å", "structure": {"cell_A": [[-9.09, -4.853, 0.0], [6.06, -9.706, 0.0], [0.0, 0.0, 35.84]], "symbols": "Pd Hg Pd Hg Pd Hg Pd Hg Pd Hg Pd Hg Pd Hg Pd Hg Pd Hg Pd Hg Pd Hg Pd Hg Pd Hg Pd Hg Pd Hg Pd Hg Pd Hg Pd Hg Pd Hg Pd Hg Pd Hg Pd Hg Pd Hg Pd Hg Pd Hg Pd Hg Pd Hg Pd Hg Pd Hg Pd Hg Pd Hg Pd Hg Pd Hg Pd Hg Pd Hg Pd Hg Pd Hg Pd Hg Pd Hg Pd Hg Li Tl Li Tl Li Tl Li Tl Li Tl Li Tl Li Tl Li Tl Li Tl Li Tl Li Tl Li Tl Li Tl Li Tl Li Tl Li Tl Li Tl Li Tl Li Tl Li Tl Li Tl Li Tl Li Tl Li Tl Li Tl Li Tl Li Tl Li Tl Li Tl Li Tl Li Tl Li Tl Li Tl Li Tl Li Tl", "substrate_atoms": 80, "positions_from_the_learned_potential_A": [[-0.01, -12.54, 7.35], [1.51, -10.15, 7.08], [-0.0, -10.56, 9.6], [-4.55, -3.31, 9.61], [-6.06, -3.78, 11.94], [1.51, -11.06, 11.94], [-0.0, -11.52, 14.25], [-4.54, -4.22, 14.28], [-5.96, -4.73, 16.62], [1.53, -11.9, 16.64], [-3.04, -7.69, 7.35], [-1.52, -5.29, 7.08], [-3.03, -5.71, 9.6], [-1.52, -8.17, 9.61], [-3.03, -8.64, 11.94], [-1.51, -6.21, 11.94], [-3.03, -6.66, 14.27], [-1.51, -9.07, 14.29], [-2.94, -9.56, 16.64], [-1.5, -7.03, 16.61], [-3.04, -2.84, 7.35], [4.54, -10.15, 7.08], [3.03, -10.56, 9.6], [-1.52, -3.31, 9.61], [-3.03, -3.78, 11.94], [-1.51, -1.36, 11.94], [-3.03, -1.78, 14.25], [-1.53, -4.2, 14.28], [-3.03, -4.62, 16.65], [-1.54, -2.05, 16.63], [-0.01, -7.69, 7.35], [1.51, -5.29, 7.08], [-0.0, -5.71, 9.6], [1.51, -8.17, 9.61], [0.0, -8.64, 11.94], [1.51, -6.21, 11.94], [0.01, -6.63, 14.27], [1.51, -9.05, 14.28], [0.04, -9.5, 16.65], [1.46, -6.94, 16.73], [-0.01, -2.84, 7.35], [-7.58, -5.29, 7.08], [-0.0, -0.86, 9.6], [1.51, -3.31, 9.61], [-0.0, -3.78, 11.94], [-7.57, -6.21, 11.94], [0.01, -1.81, 14.26], [1.56, -4.23, 14.36], [-0.07, -4.55, 16.63], [-7.61, -7.0, 16.65], [-3.04, -12.54, 7.35], [-1.52, -10.15, 7.08], [-3.03, -10.56, 9.6], [-1.52, -13.02, 9.61], [-3.03, -13.49, 11.94], [-1.51, -11.06, 11.94], [-3.02, -11.51, 14.26], [-7.6, -4.24, 14.34], [-3.02, -14.29, 16.91], [-1.46, -11.96, 16.64], [3.02, -7.69, 7.35], [-4.55, -10.15, 7.08], [3.03, -5.71, 9.6], [4.54, -8.17, 9.61], [3.03, -8.64, 11.94], [-4.54, -11.06, 11.94], [3.03, -6.66, 14.29], [4.57, -9.08, 14.35], [2.93, -9.4, 16.63], [-4.54, -11.86, 16.65], [-6.07, -7.69, 7.35], [-4.55, -5.29, 7.08], [-6.06, -5.71, 9.6], [-4.55, -8.17, 9.61], [-6.06, -8.64, 11.94], [-4.54, -6.21, 11.94], [-6.04, -6.66, 14.3], [-4.56, -9.09, 14.37], [-6.05, -9.45, 16.93], [-4.45, -7.1, 16.73], [-4.11, -5.58, 28.76], [-6.28, -7.66, 28.65], [-6.48, -5.92, 26.21], [-3.88, -7.31, 26.4], [-4.1, -5.58, 23.93], [-6.26, -7.66, 23.93], [-6.51, -5.91, 21.55], [-3.92, -7.29, 21.51], [-4.28, -5.42, 18.93], [-6.29, -7.67, 19.28], [-3.68, -9.05, 28.76], [3.24, -6.28, 28.65], [-6.05, -9.39, 26.21], [-3.45, -10.78, 26.4], [-3.66, -9.04, 23.93], [3.26, -6.27, 23.93], [-6.05, -9.38, 21.63], [-3.44, -10.76, 21.5], [-3.83, -8.98, 18.96], [3.27, -6.3, 19.31], [0.65, -4.89, 28.76], [-1.52, -6.97, 28.65], [-1.72, -5.23, 26.21], [0.88, -6.62, 26.4], [0.67, -4.88, 23.93], [-1.5, -6.96, 23.93], [-1.73, -5.18, 21.66], [0.91, -6.64, 21.52], [0.82, -4.96, 18.97], [-1.52, -6.95, 19.47], [-3.25, -12.51, 28.76], [3.68, -9.74, 28.65], [3.47, -8.0, 26.21], [-3.02, -14.24, 26.4], [-3.23, -12.51, 23.93], [3.7, -9.74, 23.93], [3.5, -8.02, 21.56], [-3.01, -14.25, 21.51], [-3.18, -12.37, 19.0], [3.9, -9.68, 19.15], [1.08, -8.35, 28.76], [-1.09, -10.44, 28.65], [-1.29, -8.7, 26.21], [1.31, -10.09, 26.4], [1.1, -8.35, 23.93], [-1.07, -10.43, 23.93], [-1.29, -8.74, 21.65], [1.32, -10.05, 21.54], [1.23, -8.54, 18.95], [-1.16, -10.18, 19.1], [0.21, -1.42, 28.76], [-1.95, -3.5, 28.65], [-2.15, -1.76, 26.21], [0.45, -3.15, 26.4], [0.23, -1.42, 23.93], [-1.93, -3.5, 23.93], [-2.16, -1.8, 21.45], [0.42, -3.18, 21.49], [0.17, -1.56, 19.02], [-1.9, -3.74, 19.09], [1.51, -11.82, 28.76], [-6.71, -4.2, 28.65], [-0.86, -12.16, 26.21], [-4.32, -3.85, 26.4], [1.53, -11.82, 23.93], [-6.69, -4.19, 23.93], [-0.86, -12.12, 21.45], [-4.34, -3.87, 21.51], [1.53, -11.76, 19.25], [-6.9, -4.21, 19.13]], "relaxed_positions_A": [[-0.01, -12.54, 7.35], [1.51, -10.15, 7.08], [-0.0, -10.56, 9.6], [-4.55, -3.31, 9.61], [-6.06, -3.78, 11.94], [1.51, -11.06, 11.94], [-0.01, -11.53, 14.25], [-4.54, -4.24, 14.28], [-5.96, -4.74, 16.63], [1.53, -11.92, 16.63], [-3.04, -7.69, 7.35], [-1.52, -5.29, 7.08], [-3.03, -5.71, 9.6], [-1.52, -8.17, 9.61], [-3.03, -8.64, 11.94], [-1.51, -6.21, 11.94], [-3.04, -6.67, 14.27], [-1.51, -9.08, 14.29], [-2.92, -9.58, 16.66], [-1.5, -7.05, 16.61], [-3.04, -2.84, 7.35], [4.54, -10.15, 7.08], [3.03, -10.56, 9.6], [-1.52, -3.31, 9.61], [-3.03, -3.78, 11.94], [-1.51, -1.36, 11.94], [-3.03, -1.8, 14.24], [-1.53, -4.22, 14.28], [-3.03, -4.65, 16.65], [-1.53, -2.06, 16.64], [-0.01, -7.69, 7.35], [1.51, -5.29, 7.08], [-0.0, -5.71, 9.6], [1.51, -8.17, 9.61], [0.0, -8.64, 11.94], [1.51, -6.21, 11.94], [0.01, -6.64, 14.27], [1.51, -9.07, 14.29], [0.05, -9.52, 16.66], [1.46, -6.94, 16.73], [-0.01, -2.84, 7.35], [-7.58, -5.29, 7.08], [-0.0, -0.86, 9.6], [1.51, -3.31, 9.61], [0.0, -3.78, 11.94], [-7.57, -6.21, 11.94], [0.01, -1.83, 14.25], [1.55, -4.25, 14.37], [-0.1, -4.56, 16.64], [-7.61, -7.02, 16.65], [-3.04, -12.54, 7.35], [-1.52, -10.15, 7.08], [-3.03, -10.56, 9.6], [-1.52, -13.02, 9.61], [-3.03, -13.49, 11.94], [-1.51, -11.06, 11.94], [-3.02, -11.53, 14.26], [-7.59, -4.26, 14.35], [-3.02, -14.29, 16.95], [-1.46, -11.97, 16.66], [3.02, -7.69, 7.35], [-4.55, -10.15, 7.08], [3.03, -5.71, 9.6], [4.54, -8.17, 9.61], [3.03, -8.64, 11.94], [-4.54, -11.06, 11.94], [3.03, -6.67, 14.28], [4.57, -9.09, 14.36], [2.92, -9.43, 16.63], [-4.54, -11.87, 16.65], [-6.07, -7.69, 7.35], [-4.55, -5.29, 7.08], [-6.06, -5.71, 9.6], [-4.55, -8.17, 9.61], [-6.06, -8.64, 11.94], [-4.54, -6.21, 11.94], [-6.05, -6.69, 14.29], [-4.56, -9.11, 14.37], [-6.06, -9.46, 16.96], [-4.46, -7.12, 16.75], [-4.12, -5.57, 28.78], [-6.29, -7.65, 28.67], [-6.49, -5.91, 26.23], [-3.89, -7.3, 26.41], [-4.1, -5.57, 23.94], [-6.27, -7.65, 23.94], [-6.5, -5.9, 21.55], [-3.91, -7.29, 21.5], [-4.28, -5.4, 18.95], [-6.28, -7.66, 19.27], [-3.69, -9.04, 28.78], [3.23, -6.27, 28.67], [-6.06, -9.38, 26.23], [-3.46, -10.77, 26.41], [-3.67, -9.03, 23.94], [3.25, -6.26, 23.94], [-6.05, -9.38, 21.65], [-3.45, -10.74, 21.51], [-3.83, -9.01, 18.98], [3.27, -6.32, 19.33], [0.64, -4.88, 28.78], [-1.53, -6.96, 28.67], [-1.73, -5.22, 26.23], [0.87, -6.61, 26.41], [0.66, -4.87, 23.94], [-1.51, -6.95, 23.94], [-1.73, -5.17, 21.67], [0.91, -6.62, 21.51], [0.83, -4.95, 18.99], [-1.51, -6.95, 19.48], [-3.26, -12.5, 28.78], [3.67, -9.73, 28.67], [3.47, -7.99, 26.23], [-3.03, -14.24, 26.41], [-3.24, -12.5, 23.94], [3.69, -9.73, 23.94], [3.49, -8.04, 21.57], [-3.02, -14.24, 21.52], [-3.18, -12.33, 19.01], [3.94, -9.65, 19.14], [1.07, -8.34, 28.78], [-1.09, -10.43, 28.67], [-1.3, -8.69, 26.23], [1.3, -10.08, 26.41], [1.09, -8.34, 23.94], [-1.07, -10.42, 23.94], [-1.29, -8.73, 21.67], [1.31, -10.06, 21.56], [1.24, -8.55, 18.96], [-1.15, -10.16, 19.12], [0.21, -1.41, 28.78], [-1.96, -3.49, 28.67], [-2.16, -1.76, 26.23], [0.44, -3.14, 26.41], [0.22, -1.41, 23.94], [-1.94, -3.49, 23.94], [-2.16, -1.81, 21.43], [0.43, -3.18, 21.51], [0.16, -1.6, 19.04], [-1.89, -3.77, 19.08], [1.51, -11.81, 28.78], [-6.72, -4.19, 28.67], [-0.86, -12.15, 26.23], [-4.32, -3.84, 26.41], [1.52, -11.81, 23.94], [-6.7, -4.18, 23.94], [-0.88, -12.11, 21.43], [-4.35, -3.84, 21.53], [1.52, -11.74, 19.23], [-6.94, -4.25, 19.12]], "largest_force_eV_per_A": 0.033}, "run_times": ["structure search with the learned potential PET-MAD and D3 (150 atoms): 112 s on 16 vCPUs (AMD EPYC).", "r²SCAN+rVV10 relaxation of a slab in our DFT code, 3 runs (70 to 150 atoms): 30 to 213 s each on 16 vCPUs (AMD EPYC).", "r²SCAN+rVV10 single point of a slab in our DFT code (150 atoms): 354 s on 60 vCPUs (AMD EPYC).", "r²SCAN+rVV10 single point of a slab in our DFT code, 2 runs (70 to 80 atoms): 46 to 135 s each on 16 vCPUs (AMD EPYC)."]}